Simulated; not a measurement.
{"material": "A free film of tetragonal (P4₂/nmc) HfO2 with (110) faces, 8 layers of cations thick, at its crystal's own lattice, bare", "series": ["A free film of tetragonal (P4₂/nmc) HfO2 with (110) faces, at its crystal's own lattice, bare. What changes is the thickness.", "A free film of HfO2 with faces that come from the fluorite cube's {100}, 8 layers of cations thick, at its crystal's own lattice, bare. What changes is the phase and its face.", "A free film of a compound in the phase tetragonal (P4₂/nmc) with (110) faces, 8 layers of cations thick, at its crystal's own lattice, bare. What changes is the compound.", "A free film of tetragonal (P4₂/nmc) HfO2 with (110) faces, 8 layers of cations thick, bare. What changes is the strain.", "A free film of tetragonal (P4₂/nmc) HfO2 with (110) faces, 8 layers of cations thick, at its crystal's own lattice, with both faces ended alike. What changes is the ending."], "method": "Plane-wave PAW DFT in VASP 6.6.1, with static nuclei and a 600 eV cutoff, on a neutral periodic film of Hf16O32 with 14 Å of vacuum and a dipole correction. It was cut from the crystal's r²SCAN+rVV10 structure (indexed on a cell of 3.565, 3.565 and 5.157 Å at 90.0°, 90.0° and 90.0°), with a face of 5.042 × 5.157 Å at 90.0°. Energies are on a 2×2 k-mesh that is shifted off Γ. Levels are on a 2×2 one with Γ, which can miss a band's edge, and so are HSE06's energies, as differences from r²SCAN+rVV10's. One-shot HSE06 is HSE06's energy and levels on r²SCAN+rVV10's orbitals, without self-consistency. There is no vibrational energy, substrate or electrode. The learned potential PET-MAD, with an electrostatic term of ours, relaxed 145 arrangements of a face on 1 cut between the layers of cations, with the inside held, and then 33 whole films. It also relaxed 20 starts made from the forms that like films take at another thickness or strain, in a smaller cell or in a like compound. This film comes from such a start. With steps from PET-MAD, r²SCAN+rVV10 relaxed 8 structures, and this is the lowest that keeps the phase. The others ended +0.02, -0.36, -0.36, -0.36, -0.39, -0.52 and -2.27 eV from it. No larger cell was searched, and no other phase unless this film or a like one fell into it. Every atom was free, with no symmetry. The other functionals' values are single points on that structure and on its crystal's. By our own marks, a film keeps its phase if at most a twentieth of its middle layers' bonds break, as few are new, and as vectors they lie within 0.3 Å of the crystal's on average, and keep 40% of the differences between their lengths. A bond that moves by over 1.2 Å counts as broken.", "known_errors": ["r²SCAN+rVV10's bare surface energies, as means over Wulff shapes, against 17 measured on oxides, nearly all by calorimetry on powders: 28% off on average (our mark is 25%), and 7 are too large in size; the changes between them are 79% off (mark 50%), and 37 of 49 go the right way. This missed our marks. The measurements disagree too: monoclinic ZrO2 has 3.45 J/m² by its heat of solution (Radha et al., 2009), and 1.93 by that of adsorbing water (Drazin and Castro, 2015).", "r²SCAN+rVV10's shifts of the outer atoms, against 18 from diffraction on TiO2, Al2O3, MgO and ZnO: 64% off on average (our mark is 40%), and 12 are too large in size; 16 of 18 have the right sign. This missed our marks.", "The crystals' ionisation energies in HSE06, one-shot or self-consistent, against 9 from photoemission on oxides and GaN: 7% off on average (our mark is 10%), and 3 are too large in size; the changes between them are 71% off (mark 50%), and 24 of 27 go the right way. This missed our marks.", "A search with twice the effort, from another seed, found a lower form, by over 0.02 J/m², in 0 of 40 bare films that keep their phase. The largest gain was 0.00 J/m², or 0% of their mean surface energy.", "The records give the forms so found, but a film with no such start may have missed as much.", "In PBEsol, Quantum ESPRESSO's energies for each area differ from VASP's by 1.1% on average, in 82 of our bare films.", "On average over the 348 of our bare HfO2 films that had both, one-shot HSE06 differs from self-consistent HSE06 by 0.3% in the energy for each area, +0.05 eV (+0.6%) in the ionisation energy and +0.13 eV (+2.5%) in the gap.", "Another code, our DFT code, with its own PAW files, puts the polar, antipolar and tetragonal crystals' r²SCAN+rVV10 energies over the monoclinic's within 2.1 meV per cation of VASP's, and within 3.5%."], "doubts": ["Some of these results are doubtful; see the notes after them."], "thickness_at_the_crystal's_density_nm": 2.02, "r²SCAN+rVV10_phase": "Of the 80 bonds that its middle has as cut, it has broken 3, and it has made 0 new. As vectors they lie 0.21 Å from the crystal's, and have 89% of the differences between their lengths. The coordination there is 6.6. So it keeps its phase. It is only metastable, as another film that was found lies 2.27 eV a cell (142 meV per cation) lower in r²SCAN+rVV10, at the same lattice. Of the 80 bonds that that one's middle has as cut, it has broken 10, and it has made 0 new. As vectors they lie 0.74 Å from the crystal's, and have -24% of the differences between their lengths. The coordination there is 6.6. So it has left its phase, as it was cut. Of the compound's crystals that we calculated, each turned and strained to fit, the nearest to its middle is monoclinic (P2₁/c), with the atoms a root-mean-square 0.16 Å off, and the next is non-polar orthorhombic (Pbcn), at 0.35 Å. That is no close fit.", "energies": {"about": "The film's energy over that of its crystal, for the area of its two faces, so it's their mean.", "surface_energy_J_per_m2": {"r²SCAN+rVV10": 2.15, "r²SCAN": 1.847, "PBEsol": 1.79, "LDA": 2.139, "one-shot HSE06": 1.697, "HSE06": 1.694, "spread_as_percent_of_the_main_value": 21}, "the_compound's_usual_phase": "monoclinic (P2₁/c)", "the_film's_energy_over_that_phase's_crystal_meV_per_cation": {"r²SCAN+rVV10": 564.0, "r²SCAN": 522.3, "PBEsol": 498.0, "LDA": 548.6, "one-shot HSE06": 499.8, "HSE06": 498.4}, "its_own_crystal's_part_of_that_meV_per_cation": {"r²SCAN+rVV10": 127.8, "r²SCAN": 147.5, "PBEsol": 134.8, "LDA": 114.6, "one-shot HSE06": 155.5, "HSE06": 154.7}}, "r²SCAN+rVV10_stress": {"about": "The film's stress beyond its crystal's, as the mean of its two faces. It's positive where a face would shrink, and x is along the cell's first axis.", "surface_stress_N_per_m": {"xx": 3.33, "yy": 6.49, "xy": -0.04}}, "levels_eV": {"the_top's_vacuum_over_the_bottom's": {"r²SCAN+rVV10": 0.07, "r²SCAN": 0.07, "PBEsol": 0.06, "LDA": 0.06, "HSE06": 0.08}, "about_the_edges": "Against the vacuum beside each face. The film's own edges are its last filled and first empty levels, wherever in the film they lie. The crystal's edges are those of the bulk, placed by the mean potential at the middle layers' cations, so they leave out surface states and confinement.", "the_film's_own_edges": {"r²SCAN+rVV10": {"top": {"ionisation_energy": 7.54, "electron_affinity": 3.44}, "bottom": {"ionisation_energy": 7.46, "electron_affinity": 3.36}, "gap": 4.1}, "one-shot HSE06": {"top": {"ionisation_energy": 8.31, "electron_affinity": 2.96}, "bottom": {"ionisation_energy": 8.23, "electron_affinity": 2.89}, "gap": 5.34}, "HSE06": {"top": {"ionisation_energy": 8.26, "electron_affinity": 3.04}, "bottom": {"ionisation_energy": 8.18, "electron_affinity": 2.96}, "gap": 5.22}}, "the_crystal's_edges": {"r²SCAN+rVV10": {"top": {"ionisation_energy": 8.2, "electron_affinity": 3.03}, "bottom": {"ionisation_energy": 8.13, "electron_affinity": 2.96}, "gap": 5.17}, "one-shot HSE06": {"top": {"ionisation_energy": 8.91, "electron_affinity": 2.57}, "bottom": {"ionisation_energy": 8.84, "electron_affinity": 2.49}, "gap": 6.34}, "HSE06": {"top": {"ionisation_energy": 8.94, "electron_affinity": 2.69}, "bottom": {"ionisation_energy": 8.85, "electron_affinity": 2.61}, "gap": 6.24}}}, "r²SCAN+rVV10_structure": {"about": "Coordinations are Hoppe's effective ones, with their weighted bond lengths. An anion's charge is Bader's, with its hydrogens'. A face's anions are those down to 1.2 Å under its outer layer of cations.", "space_group_within_0.05_A": "P1", "its_cut_leaves_two_like_faces": true, "the_crystal": {"coordination": 6.8, "bond_A": 2.143, "bader_charge_e": 2.67, "anions": ["8 O on 4 cations at 2.21 Å, -1.33 e"]}, "layers_of_cations_from_the_top": {"coordination": [4.9, 6.3, 6.6, 6.6, 6.7, 6.5, 6.3, 4.9], "bond_A": [2.058, 2.125, 2.143, 2.138, 2.144, 2.139, 2.116, 2.055], "bader_charge_e": [2.59, 2.66, 2.67, 2.67, 2.67, 2.67, 2.66, 2.59]}, "spacings_between_them_A": [2.606, 2.566, 2.543, 2.525, 2.551, 2.571, 2.645], "their_changes_from_the_crystal's_percent": [3.4, 1.8, 0.9, 0.2, 1.2, 2.0, 4.9], "each_face's_anions_and_any_foreign_ones_inside": {"top": ["2 O on 2 cations at 2.03 Å, -1.27 e", "1 O on 3 cations at 2.09 Å, -1.32 e", "1 O on 4 cations at 2.24 Å, -1.34 e"], "bottom": ["2 O on 2 cations at 2.02 Å, -1.27 e", "1 O on 3 cations at 2.07 Å, -1.31 e", "1 O on 4 cations at 2.24 Å, -1.34 e"]}, "cell_A": [[5.042, 0.0, 0.0], [0.0, 5.157, 0.0], [0.0, 0.0, 34.0]], "fractional_positions": {"O": "0.7611 0.2568 0.7939; 0.2598 0.7410 0.7900; 0.2900 0.2046 0.7402; 0.7834 0.7412 0.7364; 0.7843 0.2355 0.7189; 0.3033 0.6904 0.7127; 0.2264 0.1985 0.6590; 0.7336 0.7698 0.6561; 0.7353 0.2698 0.6462; 0.2052 0.6941 0.6399; 0.2198 0.2949 0.5802; 0.7337 0.7070 0.5778; 0.7297 0.2019 0.5734; 0.2181 0.8113 0.5701; 0.2497 0.6798 0.5018; 0.2500 0.1975 0.5006; 0.7506 0.2932 0.5006; 0.7469 0.7845 0.5002; 0.2741 0.8007 0.4331; 0.7505 0.1916 0.4281; 0.2571 0.2826 0.4226; 0.7518 0.6975 0.4220; 0.2711 0.6804 0.3631; 0.7312 0.2525 0.3552; 0.2405 0.1943 0.3443; 0.7406 0.7599 0.3422; 0.2201 0.7427 0.2889; 0.7516 0.3057 0.2819; 0.2559 0.2742 0.2641; 0.7631 0.8242 0.2597; 0.2765 0.8074 0.2110; 0.7787 0.3263 0.2061", "Hf": "0.9984 0.0088 0.7666; 0.5100 0.4996 0.7632; 0.5096 0.0084 0.6913; 0.9925 0.5078 0.6852; 0.9879 0.9964 0.6130; 0.4937 0.4895 0.6126; 0.9901 0.4980 0.5395; 0.4954 0.9889 0.5364; 0.9999 0.9933 0.4650; 0.4960 0.4913 0.4624; 0.4964 0.9763 0.3889; 0.9837 0.4666 0.3885; 0.4647 0.4865 0.3165; 0.9591 0.0164 0.3096; 0.0265 0.5627 0.2379; 0.5336 0.0813 0.2327"}}, "notes_on_the_results": {"doubts": ["Any faces with which it leaves its phase are passed over, so its faces needn't be those that it has at other thicknesses.", "No barrier towards the lower film was calculated, so this one may only rest on a shoulder on the way there."]}, "run_times": ["a crystal's r²SCAN+rVV10 relaxation in VASP, with steps from PET-MAD, 6 runs (12 atoms): 264 to 519 s each on 8 vCPUs (AMD EPYC).", "a search of the faces with the learned potential PET-MAD, 2 runs (48 atoms): 381 to 490 s each on 16 vCPUs (Intel Xeon).", "a film's r²SCAN+rVV10 relaxation in VASP, with steps from PET-MAD, 14 runs (48 atoms): 342 to 2,262 s each on 16 vCPUs (AMD EPYC, Intel Xeon).", "relaxations with the learned potential PET-MAD, 3 runs (48 atoms): 59 to 181 s each on 8 vCPUs (AMD EPYC, Intel Xeon).", "a film's single points in VASP, in r²SCAN+rVV10, r²SCAN, PBEsol and the LDA, with Bader's charges by critic2 (48 atoms): 973 s on 16 vCPUs (AMD EPYC).", "a film's one-shot HSE06 single point in VASP, after one in r²SCAN+rVV10 (48 atoms): 445 s on 16 vCPUs (AMD EPYC).", "a film's HSE06 single point in VASP, after one in r²SCAN+rVV10 (48 atoms): 2,597 s on 32 vCPUs (AMD EPYC).", "a crystal's single points in VASP, in r²SCAN+rVV10, r²SCAN, PBEsol and the LDA, with Bader's charges by critic2, 2 runs (12 atoms): 212 to 288 s each on 8 vCPUs (AMD EPYC).", "a crystal's one-shot HSE06 single point in VASP, after one in r²SCAN+rVV10, 3 runs (12 atoms): 132 to 157 s each on 8 vCPUs (AMD EPYC).", "a crystal's HSE06 single point in VASP, after one in r²SCAN+rVV10 (12 atoms): 391 s on 16 vCPUs (Intel Xeon).", "a crystal's HSE06 single point in VASP, after one in r²SCAN+rVV10, 2 runs (12 atoms): 583 to 947 s each on 32 vCPUs (AMD EPYC).", "a crystal's r²SCAN+rVV10 relaxation in VASP, with steps from PET-MAD, 3 runs (12 to 24 atoms): 415 to 482 s each on 16 vCPUs (AMD EPYC).", "a crystal's single points in VASP, in r²SCAN+rVV10, r²SCAN, PBEsol and the LDA, with Bader's charges by critic2 (12 atoms): 176 s on 16 vCPUs (AMD EPYC)."]}